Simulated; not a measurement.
{"formula": "Y5PtAu4", "space_group": "P4/mmm", "property": "plasma frequency and Fermi velocity", "method": {"name": "r²SCAN", "program": "The DFT code and BoltzTraP2 26.3.1", "known_error": "In our tests on 28 metals, its plasma frequencies missed the measured ones by 13% in the median and were mostly too high, most of all in the magnets Fe and FeSn, at 1.7 and 2.6 times the measured."}, "notes": ["BoltzTraP2 interpolated the bands from 588 irreducible k-points. The sums over the Fermi surface are at 300 K, without spin–orbit coupling. The plasma frequency is Drude's, unscreened. All electrons are taken to have one mean free path λ, which isn't calculated. Correlations that make electrons heavier are left out."], "values": {"plasma_frequency_eV": 5.07, "rms_fermi_velocity_1e5_m_per_s": 6.32, "resistivity_times_mean_free_path_1e-16_ohm_m2": 12.8, "lowest_plasma_frequency_eV": 4.45, "highest_plasma_frequency_eV": 5.35, "resistivity_times_mean_free_path_along_best_axis_1e-16_ohm_m2": 11.4, "resistivity_times_mean_free_path_along_worst_axis_1e-16_ohm_m2": 16.9}, "structure": {"cell": {"a": 3.552, "c": 17.957}, "sites": [["Y", "1a", 0, 0, 0], ["Y", "2g", 0, 0, 0.2023], ["Y", "2g", 0, 0, 0.4055], ["Pt", "1d", 0.5, 0.5, 0.5], ["Au", "2h", 0.5, 0.5, 0.1007], ["Au", "2h", 0.5, 0.5, 0.3024]], "relaxed_in": "r²SCAN", "starting_structure": "a calculated one from the Alexandria database"}, "ground_state": {"method": "r²SCAN", "program": "dft", "energy_above_hull_meV_per_atom": 52, "magnetic_order": "none"}, "notes_on_the_results": {"notes": ["The plasma frequency is 5.35 eV in the ab plane and 4.45 along c, with a root mean square of 5.07. On their own k-mesh, these sums have 0.56 states per eV and atom at the Fermi level.", "The resistivity times λ is 11.4 × 10⁻¹⁶ Ω m² in the ab plane and 16.9 along c, with a harmonic mean of 12.8."]}, "run_times": {"this_property": ["r²SCAN single point with band energies (10 atoms, 256 k-points, bands at 45 k-points): 28 s on 4 vCPUs (Intel Xeon).", "r²SCAN single point with band energies, 6 runs (10 atoms, 256 k-points): from 9 s (bands at 255 k-points) to 35 s (bands at 320 k-points) on 16 vCPUs, summing to 2.4 min.", "BoltzTraP2, band interpolation and Boltzmann transport, 4 runs (10 atoms, 10 bands): from 8 s (45 irreducible k-points) to 14 s (255 irreducible k-points) on 4 vCPUs (AMD EPYC), summing to 45 s.", "Together these used 44 vCPU-minutes."]}}